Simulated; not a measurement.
{"material": "ScRu on Cd₂SeTe(110)", "family": "metallic compounds on III–V and II–VI semiconductors", "design": {"semiconductor": "Cd2SeTe", "face": "(110)", "contact": "ScRu"}, "name": "ScRu on Cd₂SeTe(110)", "semiconductor": "Cd2SeTe", "semiconductor_face": "(110)", "contact": "ScRu", "contact_structure": "relaxed from COD 1523180", "contact_space_group": "Pm-3m", "spin": "none, so any magnetic order is left out", "terminating_element": null, "segregated_element": null, "method": "Periodic cells of alternating semiconductor and contact, each with two interfaces and its own orientation of the contact, which takes the strain. The learned potential PET-MAD chose each cell's endings and arrangement. Our DFT code then relaxed all but the semiconductor's middle in r²SCAN (PAW, 480 eV). A barrier joins r²SCAN's Fermi level to the bulk's HSE06 band edges through the electrostatic potential in that middle, with spin–orbit coupling in the valence edge. It and the interface energy are means of the cell's two interfaces. The interface energy is against the bulk semiconductor and the strained contact, whose strain energy is the learned potential's, at the chemical potentials given, which are in the middle of any range that is left free, and against the pure element for any added atoms. That with no reservoir has each cell at the potentials that favour it least, of those that the two crystals allow with the difference between the two mixed elements held as given. A relaxation has settled once its forces are under 0.12 eV/Å and the next step promises under 0.03 eV, or once they are under 0.35 eV/Å and two steps have gained under 0.03 eV.", "check_against_measurements": {"summary": "This method failed its comparison with measurements on such contacts. Against 47 published barriers of cleanly laid contacts on III–V crystals, nearly all pure metals and two on an antimony-covered face, it was 0.30 eV off (root mean square), and 0.19 eV too low on average. The difference between two contacts on one crystal was 0.22 eV off, which is worse than the 0.17 eV of predicting none, though the difference between two semiconductors under one metal did beat that. These compounds, the ordered alloys and interface energies are unchecked. So these values are this method's, and aren't known to be a real contact's.", "properties": {}}, "notes": ["every interface is clean and at 0 K; the search lets the outer 3 to 4 Å of each crystal mix, which for a reactive metal can take up most or all of the contact, as that may be only 11 Å thick", "the search is short and can miss the lowest arrangement, and the barriers have no image lowering or band bending", "the k-mesh is shifted to leave out the zone's centre, so states at a band's very edge aren't sampled; a negative barrier means that the Fermi level lies in the band, and its size is rough", "VASP supplied the band edges' small steps from the k-mesh to the true extrema, and the spin–orbit shift", "the two mixed elements' chemical potentials differ as the energies of formation of CdSe and CdTe do, or as nearly as the contact allows", "Cd₂SeTe is an ordered crystal, which stands for the alloy with equal parts", "a parent compound's calculated gap is 0.2 to 0.4 eV too narrow, so this crystal's is probably narrower than the real alloy's", "the comparison with measurements above has no II–VI crystal; in a separate one, electron barriers on ZnS, ZnTe and CdTe were nearly 0.4 eV too low"], "caution": "Some of these results are doubtful; see the notes after them.", "electron_barrier_eV": -0.27, "hole_barrier_eV": 1.37, "hse06_band_gap_eV": 1.1, "interface_energy_J_per_m2": -0.84, "interface_energy_with_no_reservoir_J_per_m2": 0.06, "values_are": "means over the cells", "cells_without_a_result": 0, "barrier_standard_error_eV": 0.16, "barrier_standard_error_is": "from the difference between a cell's two interfaces", "chemical_potentials_against_the_elements_eV": {"Cd": -0.55, "Se": -0.95, "Te": -0.55, "Sc": -0.58, "Ru": -0.58}, "cells": [{"contact_face": "(110)", "contact_strains_percent": [-0.3, -1.0], "area_angstrom2": 56.9, "formula": "Cd24Ru16Sc25Se15Te12", "electron_barrier_eV": -0.23, "hole_barrier_eV": 1.33, "interface_energy_J_per_m2": -0.78, "rough_electron_barriers_at_the_semiconductors_upper_and_lower_faces_from_the_field_in_its_middle_eV": [0.12, -0.59], "k_mesh": [4, 4, 1], "largest_force_eV_per_angstrom": 0.078, "relaxation_settled": true, "thickest_mixed_layer_angstrom": 4.0, "contact_atoms": 41, "contact_atoms_over_3.6_angstrom_from_the_semiconductors": 17, "structure_from_the_learned_potential": {"lattice_angstrom": [[4.501, 6.324, 0.0], [-4.501, 6.324, 0.0], [0.84, -4.732, 39.413]], "species": ["Sc", "Sc", "Sc", "Sc", "Ru", "Ru", "Ru", "Ru", "Se", "Sc", "Te", "Cd", "Sc", "Sc", "Se", "Te", "Sc", "Se", "Cd", "Cd", "Se", "Cd", "Te", "Te", "Cd", "Cd", "Se", "Cd", "Se", "Cd", "Cd", "Te", "Cd", "Te", "Se", "Cd", "Se", "Cd", "Cd", "Te", "Cd", "Te", "Se", "Cd", "Se", "Cd", "Cd", "Te", "Cd", "Te", "Se", "Cd", "Se", "Cd", "Cd", "Te", "Te", "Sc", "Cd", "Cd", "Se", "Se", "Sc", "Sc", "Cd", "Sc", "Se", "Sc", "Ru", "Ru", "Sc", "Ru", "Ru", "Sc", "Sc", "Sc", "Ru", "Ru", "Ru", "Ru", "Sc", "Sc", "Sc", "Sc", "Ru", "Ru", "Ru", "Ru", "Sc", "Sc", "Sc", "Sc"], "cartesian_positions_angstrom": [[1.441, 8.88, -17.871], [1.373, 2.555, -17.848], [-3.124, 5.844, -17.793], [1.436, 5.859, -17.78], [-0.854, 10.474, -17.663], [3.654, 7.395, -17.658], [-0.844, 7.338, -17.553], [-0.826, 4.189, -17.49], [-2.992, 4.117, -15.712], [-0.803, 8.789, -15.497], [1.414, 4.17, -15.463], [3.738, 5.932, -15.4], [-0.88, 5.836, -15.251], [-0.88, 2.394, -15.212], [-2.772, 7.36, -13.713], [1.073, 7.587, -13.488], [-3.346, 4.848, -13.123], [-0.916, 4.031, -12.921], [-1.163, 8.459, -11.768], [1.289, 5.57, -11.484], [-0.65, 11.099, -11.251], [-0.175, 3.399, -10.266], [2.216, 8.138, -9.22], [-2.335, 7.827, -9.216], [-0.026, 6.019, -9.011], [4.272, 6.181, -8.887], [0.002, 11.01, -6.743], [2.286, 3.182, -6.804], [0.05, 4.717, -6.698], [-2.208, 3.223, -6.756], [0.0, 12.537, -4.5], [-2.25, 7.905, -4.5], [0.0, 6.213, -4.5], [2.25, 7.905, -4.5], [0.0, 11.068, -2.25], [2.25, 3.273, -2.25], [0.0, 4.744, -2.25], [-2.25, 3.273, -2.25], [0.0, 12.537, 0.0], [-2.25, 7.905, 0.0], [0.0, 6.213, 0.0], [2.25, 7.905, 0.0], [0.0, 11.068, 2.25], [2.25, 3.273, 2.25], [0.0, 4.744, 2.25], [-2.25, 3.273, 2.25], [0.0, 12.537, 4.5], [-2.25, 7.905, 4.5], [0.0, 6.213, 4.5], [2.25, 7.905, 4.5], [-0.002, 10.756, 6.402], [2.268, 2.924, 7.01], [-0.004, 4.475, 6.51], [-2.276, 2.912, 7.011], [0.0, -0.853, 8.724], [2.072, 5.893, 9.996], [-2.073, 5.892, 9.995], [-0.003, 4.136, 8.998], [2.855, 2.565, 9.706], [-2.86, 2.562, 9.71], [0.006, 2.593, 11.201], [0.005, 5.942, 12.942], [2.498, 7.419, 12.576], [-2.496, 7.421, 12.578], [-0.001, 8.973, 12.197], [1.981, 4.164, 12.531], [0.001, -0.688, 12.888], [-1.976, 4.166, 12.531], [-2.251, 2.633, 14.719], [2.245, 2.635, 14.721], [-0.006, 7.452, 15.057], [2.243, 5.791, 14.762], [-2.249, 5.79, 14.76], [-0.006, 1.081, 15.056], [-0.002, 10.466, 15.037], [-0.003, 4.16, 15.055], [-0.005, 2.625, 17.181], [-0.003, 5.797, 17.151], [-0.005, 8.957, 17.21], [-0.003, -0.53, 17.15], [-2.254, 4.218, 17.169], [-2.257, 7.368, 17.18], [2.247, 4.218, 17.17], [2.248, 7.37, 17.181], [-2.252, 2.623, 19.414], [-2.252, 5.8, 19.463], [2.246, 2.624, 19.408], [2.246, 5.802, 19.457], [0.002, 10.563, 19.416], [-0.002, 1.039, 19.471], [-0.006, 4.218, 19.438], [-0.005, 7.366, 19.445]]}, "structure_relaxed_in_r2scan": {"lattice_angstrom": [[4.501, 6.324, 0.0], [-4.501, 6.324, 0.0], [0.841, -4.743, 39.44]], "species": ["Sc", "Sc", "Sc", "Sc", "Ru", "Ru", "Ru", "Ru", "Se", "Sc", "Te", "Cd", "Sc", "Sc", "Se", "Te", "Sc", "Se", "Cd", "Cd", "Se", "Cd", "Te", "Te", "Cd", "Cd", "Se", "Cd", "Se", "Cd", "Cd", "Te", "Cd", "Te", "Se", "Cd", "Se", "Cd", "Cd", "Te", "Cd", "Te", "Se", "Cd", "Se", "Cd", "Cd", "Te", "Cd", "Te", "Se", "Cd", "Se", "Cd", "Cd", "Te", "Te", "Sc", "Cd", "Cd", "Se", "Se", "Sc", "Sc", "Cd", "Sc", "Se", "Sc", "Ru", "Ru", "Sc", "Ru", "Ru", "Sc", "Sc", "Sc", "Ru", "Ru", "Ru", "Ru", "Sc", "Sc", "Sc", "Sc", "Ru", "Ru", "Ru", "Ru", "Sc", "Sc", "Sc", "Sc"], "cartesian_positions_angstrom": [[1.435, 8.876, -17.866], [1.371, 2.536, -17.857], [-3.105, 5.843, -17.781], [1.42, 5.877, -17.782], [-0.869, 10.506, -17.703], [3.659, 7.366, -17.631], [-0.841, 7.369, -17.573], [-0.824, 4.188, -17.534], [-2.907, 4.13, -15.72], [-0.767, 8.877, -15.471], [1.383, 4.169, -15.51], [3.752, 5.828, -15.335], [-0.875, 5.889, -15.231], [-0.868, 2.324, -15.22], [-2.732, 7.39, -13.682], [1.116, 7.623, -13.493], [-3.384, 4.885, -13.127], [-0.89, 4.026, -12.933], [-1.147, 8.49, -11.772], [1.219, 5.573, -11.546], [-0.685, 11.111, -11.219], [-0.206, 3.426, -10.268], [2.221, 8.082, -9.187], [-2.344, 7.831, -9.205], [0.0, 6.041, -8.988], [4.312, 6.163, -8.9], [-0.012, 11.009, -6.726], [2.263, 3.179, -6.826], [0.033, 4.7, -6.665], [-2.224, 3.225, -6.773], [0.0, 12.537, -4.5], [-2.25, 7.905, -4.5], [0.0, 6.213, -4.5], [2.25, 7.905, -4.5], [0.0, 11.068, -2.25], [2.25, 3.273, -2.25], [0.0, 4.744, -2.25], [-2.25, 3.273, -2.25], [0.0, 12.537, 0.0], [-2.25, 7.905, 0.0], [0.0, 6.213, 0.0], [2.25, 7.905, 0.0], [0.0, 11.068, 2.25], [2.25, 3.273, 2.25], [0.0, 4.744, 2.25], [-2.25, 3.273, 2.25], [0.0, 12.537, 4.5], [-2.25, 7.905, 4.5], [0.0, 6.213, 4.5], [2.25, 7.905, 4.5], [0.001, 10.753, 6.391], [2.263, 2.929, 7.022], [-0.0, 4.485, 6.494], [-2.262, 2.926, 7.023], [0.003, -0.79, 8.688], [2.085, 5.882, 9.993], [-2.079, 5.882, 9.994], [0.002, 4.14, 8.978], [2.843, 2.555, 9.723], [-2.84, 2.556, 9.727], [0.005, 2.61, 11.204], [0.004, 5.95, 12.941], [2.497, 7.447, 12.582], [-2.491, 7.448, 12.585], [0.001, 8.988, 12.137], [1.973, 4.145, 12.551], [0.004, -0.668, 12.884], [-1.973, 4.147, 12.551], [-2.229, 2.642, 14.76], [2.226, 2.642, 14.762], [0.002, 7.476, 15.056], [2.24, 5.8, 14.792], [-2.243, 5.798, 14.796], [-0.001, 1.103, 15.056], [-0.003, 10.466, 15.025], [-0.002, 4.171, 15.066], [-0.004, 2.63, 17.193], [-0.003, 5.811, 17.155], [-0.002, 8.966, 17.21], [-0.003, -0.531, 17.151], [-2.256, 4.214, 17.194], [-2.259, 7.38, 17.207], [2.251, 4.216, 17.193], [2.255, 7.38, 17.209], [-2.251, 2.621, 19.432], [-2.259, 5.797, 19.48], [2.244, 2.628, 19.426], [2.245, 5.795, 19.48], [0.001, 10.551, 19.432], [0.0, 1.046, 19.472], [-0.009, 4.214, 19.423], [-0.004, 7.381, 19.459]]}}, {"contact_face": "(100)", "contact_strains_percent": [-1.0, -6.0], "area_angstrom2": 56.9, "formula": "Cd23Ru24Sc32Se14Te14", "electron_barrier_eV": -0.13, "hole_barrier_eV": 1.23, "interface_energy_J_per_m2": -1.0, "rough_electron_barriers_at_the_semiconductors_upper_and_lower_faces_from_the_field_in_its_middle_eV": [0.12, -0.38], "k_mesh": [4, 4, 1], "largest_force_eV_per_angstrom": 0.07, "relaxation_settled": true, "thickest_mixed_layer_angstrom": 2.0, "contact_atoms": 56, "contact_atoms_over_3.6_angstrom_from_the_semiconductors": 38, "structure_from_the_learned_potential": {"lattice_angstrom": [[0.0, 6.324, 0.0], [-9.002, 0.0, 0.0], [1.703, 2.647, 44.743]], "species": ["Sc", "Sc", "Sc", "Sc", "Sc", "Sc", "Ru", "Ru", "Ru", "Ru", "Ru", "Ru", "Sc", "Sc", "Sc", "Sc", "Sc", "Sc", "Se", "Te", "Te", "Cd", "Sc", "Cd", "Se", "Cd", "Se", "Te", "Te", "Cd", "Cd", "Se", "Cd", "Se", "Cd", "Cd", "Te", "Cd", "Te", "Se", "Cd", "Se", "Cd", "Cd", "Te", "Cd", "Te", "Se", "Cd", "Se", "Cd", "Cd", "Te", "Cd", "Te", "Se", "Cd", "Se", "Cd", "Cd", "Te", "Cd", "Te", "Cd", "Te", "Cd", "Sc", "Te", "Se", "Se", "Se", "Sc", "Sc", "Sc", "Sc", "Sc", "Sc", "Ru", "Ru", "Ru", "Ru", "Ru", "Ru", "Sc", "Sc", "Sc", "Sc", "Sc", "Sc", "Ru", "Ru", "Ru", "Ru", "Ru", "Ru", "Sc", "Sc", "Sc", "Sc", "Sc", "Sc", "Ru", "Ru", "Ru", "Ru", "Ru", "Ru"], "cartesian_positions_angstrom": [[-4.416, 0.659, -19.47], [-4.413, 3.828, -19.462], [-7.428, 0.658, -19.439], [-7.426, 3.823, -19.436], [-1.414, 0.657, -19.414], [-1.411, 3.844, -19.404], [-2.887, 2.258, -17.8], [-5.924, 5.397, -17.786], [-5.936, 2.244, -17.768], [-8.957, 2.247, -17.742], [-8.924, 5.402, -17.661], [-2.901, 5.41, -17.66], [-4.428, 0.711, -16.326], [-4.392, 3.778, -16.288], [-7.453, 0.688, -16.212], [-7.435, 3.766, -16.201], [-1.446, 0.704, -16.108], [-1.405, 3.862, -16.049], [-5.863, 5.41, -14.593], [-3.188, 2.191, -13.867], [-8.245, 2.229, -13.801], [-0.434, 5.603, -13.655], [-3.526, 5.53, -13.455], [-6.902, 3.265, -11.436], [-4.526, 4.727, -11.18], [-2.228, 3.254, -11.132], [-0.07, 4.828, -11.098], [-6.725, 1.638, -9.131], [-2.258, 1.544, -8.984], [-4.531, 6.225, -8.92], [-8.944, 6.281, -8.853], [-4.519, 4.726, -6.746], [-6.748, 3.221, -6.765], [0.011, 4.714, -6.731], [-2.262, 3.276, -6.725], [-4.501, 6.213, -4.5], [-6.751, 1.58, -4.5], [0.0, 6.213, -4.5], [-2.25, 1.58, -4.5], [-4.501, 4.744, -2.25], [-6.751, 3.273, -2.25], [0.0, 4.744, -2.25], [-2.25, 3.273, -2.25], [-4.501, 6.213, 0.0], [-6.751, 1.58, 0.0], [0.0, 6.213, 0.0], [-2.25, 1.58, 0.0], [-4.501, 4.744, 2.25], [-6.751, 3.273, 2.25], [0.0, 4.744, 2.25], [-2.25, 3.273, 2.25], [-4.501, 6.213, 4.5], [-6.751, 1.58, 4.5], [0.0, 6.213, 4.5], [-2.25, 1.58, 4.5], [-4.471, 4.745, 6.731], [-6.738, 3.312, 6.71], [-0.058, 4.676, 6.709], [-2.3, 3.157, 6.848], [-0.012, 6.13, 8.892], [-6.761, 1.502, 8.855], [-4.395, 6.222, 8.97], [-2.192, 1.657, 9.292], [-7.21, 3.442, 10.788], [-4.64, 4.615, 11.23], [-8.833, 5.539, 11.648], [-2.562, 2.902, 11.973], [-8.878, 1.802, 12.758], [-1.631, 4.791, 13.719], [-4.116, 1.71, 13.768], [-7.017, 4.907, 14.114], [-8.75, 3.291, 15.436], [-8.718, 0.204, 15.439], [-5.648, 3.262, 15.635], [-5.623, 0.2, 15.636], [-2.691, 0.122, 15.63], [-2.718, 3.261, 15.686], [-7.213, 4.894, 17.049], [-7.204, 1.726, 17.049], [-1.199, 1.715, 17.102], [-1.176, 4.89, 17.147], [-4.188, 4.884, 17.16], [-4.189, 1.714, 17.292], [-8.696, 3.309, 18.754], [-8.694, 0.143, 18.757], [-5.721, 3.319, 18.829], [-5.719, 0.135, 18.828], [-2.689, 0.133, 18.865], [-2.691, 3.308, 18.878], [-4.21, 4.886, 20.44], [-1.192, 4.886, 20.431], [-7.221, 4.888, 20.402], [-4.212, 1.723, 20.465], [-1.192, 1.723, 20.424], [-7.216, 1.726, 20.407], [-2.707, 3.308, 22.073], [-8.71, 3.307, 22.053], [-5.715, 3.308, 22.063], [-2.707, 0.143, 22.072], [-8.709, 0.149, 22.055], [-5.714, 0.145, 22.063], [-4.22, 4.887, 23.702], [-1.201, 4.891, 23.699], [-7.222, 4.889, 23.689], [-4.22, 1.724, 23.696], [-1.201, 1.727, 23.711], [-7.219, 1.727, 23.707]]}, "structure_relaxed_in_r2scan": {"lattice_angstrom": [[0.0, 6.324, 0.0], [-9.002, 0.0, 0.0], [1.696, 2.643, 44.771]], "species": ["Sc", "Sc", "Sc", "Sc", "Sc", "Sc", "Ru", "Ru", "Ru", "Ru", "Ru", "Ru", "Sc", "Sc", "Sc", "Sc", "Sc", "Sc", "Se", "Te", "Te", "Cd", "Sc", "Cd", "Se", "Cd", "Se", "Te", "Te", "Cd", "Cd", "Se", "Cd", "Se", "Cd", "Cd", "Te", "Cd", "Te", "Se", "Cd", "Se", "Cd", "Cd", "Te", "Cd", "Te", "Se", "Cd", "Se", "Cd", "Cd", "Te", "Cd", "Te", "Se", "Cd", "Se", "Cd", "Cd", "Te", "Cd", "Te", "Cd", "Te", "Cd", "Sc", "Te", "Se", "Se", "Se", "Sc", "Sc", "Sc", "Sc", "Sc", "Sc", "Ru", "Ru", "Ru", "Ru", "Ru", "Ru", "Sc", "Sc", "Sc", "Sc", "Sc", "Sc", "Ru", "Ru", "Ru", "Ru", "Ru", "Ru", "Sc", "Sc", "Sc", "Sc", "Sc", "Sc", "Ru", "Ru", "Ru", "Ru", "Ru", "Ru"], "cartesian_positions_angstrom": [[-4.408, 0.663, -19.488], [-4.404, 3.833, -19.478], [-7.433, 0.661, -19.444], [-7.431, 3.819, -19.443], [-1.414, 0.661, -19.398], [-1.408, 3.84, -19.392], [-2.897, 2.261, -17.768], [-5.929, 5.401, -17.84], [-5.93, 2.249, -17.789], [-8.949, 2.246, -17.699], [-8.933, 5.404, -17.674], [-2.901, 5.406, -17.689], [-4.45, 0.696, -16.346], [-4.425, 3.805, -16.304], [-7.44, 0.68, -16.222], [-7.428, 3.788, -16.211], [-1.456, 0.678, -16.112], [-1.415, 3.846, -16.062], [-5.867, 5.428, -14.504], [-3.202, 2.209, -13.863], [-8.242, 2.246, -13.816], [-0.452, 5.565, -13.654], [-3.572, 5.562, -13.397], [-6.875, 3.257, -11.489], [-4.508, 4.688, -11.1], [-2.2, 3.228, -11.196], [-0.049, 4.806, -11.07], [-6.732, 1.633, -9.124], [-2.25, 1.544, -8.979], [-4.532, 6.233, -8.913], [-8.95, 6.26, -8.865], [-4.515, 4.725, -6.72], [-6.747, 3.225, -6.793], [0.013, 4.712, -6.704], [-2.257, 3.282, -6.754], [-4.501, 6.213, -4.5], [-6.751, 1.58, -4.5], [0.0, 6.213, -4.5], [-2.25, 1.58, -4.5], [-4.501, 4.744, -2.25], [-6.751, 3.273, -2.25], [0.0, 4.744, -2.25], [-2.25, 3.273, -2.25], [-4.501, 6.213, 0.0], [-6.751, 1.58, 0.0], [0.0, 6.213, 0.0], [-2.25, 1.58, 0.0], [-4.501, 4.744, 2.25], [-6.751, 3.273, 2.25], [0.0, 4.744, 2.25], [-2.25, 3.273, 2.25], [-4.501, 6.213, 4.5], [-6.751, 1.58, 4.5], [0.0, 6.213, 4.5], [-2.25, 1.58, 4.5], [-4.46, 4.732, 6.706], [-6.732, 3.321, 6.73], [-0.055, 4.661, 6.677], [-2.291, 3.146, 6.878], [-0.001, 6.069, 8.917], [-6.764, 1.477, 8.826], [-4.394, 6.227, 8.952], [-2.172, 1.623, 9.284], [-7.169, 3.397, 10.811], [-4.64, 4.613, 11.199], [-8.827, 5.507, 11.659], [-2.56, 2.891, 12.049], [-8.853, 1.825, 12.708], [-1.671, 4.82, 13.665], [-4.113, 1.72, 13.791], [-7.013, 4.923, 14.092], [-8.762, 3.311, 15.415], [-8.718, 0.228, 15.432], [-5.649, 3.277, 15.636], [-5.628, 0.21, 15.643], [-2.682, 0.115, 15.653], [-2.707, 3.3, 15.704], [-7.213, 4.906, 17.033], [-7.209, 1.744, 17.036], [-1.203, 1.724, 17.089], [-1.185, 4.898, 17.149], [-4.199, 4.895, 17.174], [-4.182, 1.724, 17.273], [-8.704, 3.316, 18.735], [-8.697, 0.16, 18.741], [-5.722, 3.322, 18.827], [-5.718, 0.144, 18.828], [-2.695, 0.133, 18.87], [-2.699, 3.318, 18.879], [-4.22, 4.891, 20.453], [-1.194, 4.893, 20.429], [-7.226, 4.895, 20.393], [-4.216, 1.729, 20.466], [-1.199, 1.73, 20.426], [-7.217, 1.734, 20.403], [-2.709, 3.313, 22.082], [-8.712, 3.311, 22.055], [-5.723, 3.31, 22.075], [-2.708, 0.144, 22.083], [-8.711, 0.154, 22.055], [-5.722, 0.145, 22.074], [-4.226, 4.889, 23.707], [-1.196, 4.892, 23.714], [-7.229, 4.891, 23.71], [-4.222, 1.726, 23.703], [-1.192, 1.729, 23.724], [-7.227, 1.728, 23.722]]}}, {"contact_face": "(100)", "contact_strains_percent": [5.7, -1.0], "area_angstrom2": 85.4, "formula": "Cd29Ru32Sc40Se18Te16", "electron_barrier_eV": -0.46, "hole_barrier_eV": 1.56, "interface_energy_J_per_m2": -0.74, "rough_electron_barriers_at_the_semiconductors_upper_and_lower_faces_from_the_field_in_its_middle_eV": [-0.67, -0.25], "k_mesh": [4, 2, 1], "largest_force_eV_per_angstrom": 0.047, "relaxation_settled": true, "thickest_mixed_layer_angstrom": 0.0, "contact_atoms": 72, "contact_atoms_over_3.6_angstrom_from_the_semiconductors": 47, "structure_from_the_learned_potential": {"lattice_angstrom": [[0.0, 6.324, 0.0], [-13.502, 0.0, 0.0], [0.264, 2.698, 37.605]], "species": ["Sc", "Sc", "Sc", "Sc", "Sc", "Sc", "Sc", "Sc", "Ru", "Ru", "Ru", "Ru", "Ru", "Ru", "Ru", "Ru", "Sc", "Sc", "Sc", "Sc", "Sc", "Sc", "Sc", "Sc", "Se", "Se", "Se", "Cd", "Te", "Cd", "Te", "Te", "Cd", "Cd", "Te", "Cd", "Se", "Cd", "Se", "Cd", "Se", "Cd", "Cd", "Te", "Cd", "Te", "Cd", "Te", "Se", "Cd", "Se", "Cd", "Se", "Cd", "Cd", "Te", "Cd", "Te", "Cd", "Te", "Se", "Cd", "Se", "Cd", "Se", "Cd", "Cd", "Te", "Cd", "Te", "Cd", "Te", "Se", "Cd", "Se", "Cd", "Se", "Cd", "Cd", "Cd", "Cd", "Te", "Te", "Te", "Se", "Se", "Se", "Sc", "Sc", "Sc", "Sc", "Sc", "Sc", "Sc", "Sc", "Ru", "Ru", "Ru", "Ru", "Ru", "Ru", "Ru", "Ru", "Sc", "Sc", "Sc", "Sc", "Sc", "Sc", "Sc", "Sc", "Ru", "Ru", "Ru", "Ru", "Ru", "Ru", "Ru", "Ru", "Sc", "Sc", "Sc", "Sc", "Sc", "Sc", "Sc", "Sc", "Ru", "Ru", "Ru", "Ru", "Ru", "Ru", "Ru", "Ru"], "cartesian_positions_angstrom": [[-4.237, 3.59, -16.213], [-4.237, 0.437, -16.182], [-0.843, 3.593, -16.174], [-0.846, 0.434, -16.159], [-7.626, 3.596, -16.17], [-7.63, 0.437, -16.156], [-10.982, 0.429, -16.127], [-10.979, 3.598, -16.124], [-2.501, 5.179, -14.566], [-5.988, 5.188, -14.51], [-2.495, 2.005, -14.487], [-12.622, 2.004, -14.47], [-12.633, 5.176, -14.482], [-5.997, 2.009, -14.468], [-9.339, 5.18, -14.47], [-9.341, 2.009, -14.443], [-4.257, 3.618, -13.232], [-4.248, 0.431, -13.154], [-0.762, 3.581, -13.115], [-7.708, 3.598, -13.083], [-0.783, 0.441, -13.072], [-7.689, 0.446, -13.042], [-11.002, 0.451, -12.946], [-10.999, 3.557, -12.93], [-2.524, 5.138, -11.848], [-9.308, 5.16, -11.554], [-12.722, 5.154, -11.542], [-2.781, 2.16, -11.278], [-5.866, 5.148, -11.26], [-5.694, 2.142, -11.236], [-11.235, 1.87, -9.487], [-6.93, 1.624, -8.817], [-9.233, 6.296, -8.948], [-13.188, 6.256, -8.938], [-2.165, 1.328, -8.745], [-4.662, -0.032, -8.626], [-9.114, 4.775, -6.783], [-11.23, 3.093, -6.885], [-4.492, 4.616, -6.64], [-6.856, 3.391, -6.629], [0.117, 4.718, -6.784], [-2.138, 3.309, -6.718], [-9.002, 6.213, -4.5], [-11.252, 1.58, -4.5], [-4.501, 6.213, -4.5], [-6.751, 1.58, -4.5], [0.0, 6.213, -4.5], [-2.25, 1.58, -4.5], [-9.002, 4.744, -2.25], [-11.252, 3.273, -2.25], [-4.501, 4.744, -2.25], [-6.751, 3.273, -2.25], [0.0, 4.744, -2.25], [-2.25, 3.273, -2.25], [-9.002, 6.213, 0.0], [-11.252, 1.58, 0.0], [-4.501, 6.213, 0.0], [-6.751, 1.58, 0.0], [0.0, 6.213, 0.0], [-2.25, 1.58, 0.0], [-9.002, 4.744, 2.25], [-11.252, 3.273, 2.25], [-4.501, 4.744, 2.25], [-6.751, 3.273, 2.25], [0.0, 4.744, 2.25], [-2.25, 3.273, 2.25], [-9.002, 6.213, 4.5], [-11.252, 1.58, 4.5], [-4.501, 6.213, 4.5], [-6.751, 1.58, 4.5], [0.0, 6.213, 4.5], [-2.25, 1.58, 4.5], [-9.006, 4.641, 6.623], [-11.293, 3.259, 6.745], [-4.441, 4.684, 6.73], [-6.723, 3.255, 6.744], [-0.069, 4.692, 6.737], [-2.254, 3.087, 6.883], [-9.001, 0.039, 8.54], [-4.602, 0.107, 8.648], [-13.402, 0.118, 8.655], [-6.845, 1.704, 9.145], [-11.155, 1.707, 9.148], [-2.257, 1.639, 9.52], [-5.358, 4.713, 10.685], [-12.653, 4.714, 10.688], [-9.006, 4.666, 10.719], [-10.765, 3.068, 11.975], [-7.246, 3.067, 11.973], [-7.262, 0.013, 12.011], [-10.747, 0.014, 12.013], [-0.659, 3.091, 12.147], [-3.85, 3.088, 12.145], [-3.858, -0.001, 12.187], [-0.646, 0.001, 12.193], [-9.011, 4.716, 13.436], [-9.012, 1.55, 13.438], [-5.62, 4.71, 13.489], [-12.401, 4.711, 13.494], [-5.599, 1.548, 13.516], [-12.423, 1.549, 13.521], [-2.258, 4.7, 13.563], [-2.26, 1.548, 13.675], [-10.694, 3.14, 15.129], [-7.342, 3.14, 15.125], [-7.345, -0.038, 15.137], [-10.694, -0.039, 15.142], [-3.986, 3.139, 15.232], [-0.548, 3.139, 15.236], [-3.986, -0.042, 15.245], [-0.55, -0.042, 15.252], [-12.382, 1.547, 16.745], [-9.023, 1.548, 16.706], [-5.663, 1.548, 16.736], [-2.27, 1.548, 16.772], [-12.372, 4.706, 16.709], [-9.022, 4.707, 16.661], [-5.67, 4.706, 16.706], [-2.27, 4.705, 16.756], [-10.706, -0.032, 18.31], [-7.348, -0.031, 18.294], [-3.969, -0.029, 18.322], [-0.581, -0.03, 18.336], [-10.706, 3.129, 18.306], [-7.349, 3.13, 18.295], [-3.969, 3.127, 18.327], [-0.58, 3.127, 18.336], [-12.392, 1.547, 19.925], [-9.036, 1.548, 19.918], [-5.667, 1.55, 19.913], [-2.276, 1.549, 19.936], [-12.392, 4.707, 19.894], [-9.033, 4.708, 19.888], [-5.667, 4.706, 19.889], [-2.278, 4.705, 19.905]]}, "structure_relaxed_in_r2scan": {"lattice_angstrom": [[0.0, 6.324, 0.0], [-13.502, 0.0, 0.0], [0.273, 2.692, 37.535]], "species": ["Sc", "Sc", "Sc", "Sc", "Sc", "Sc", "Sc", "Sc", "Ru", "Ru", "Ru", "Ru", "Ru", "Ru", "Ru", "Ru", "Sc", "Sc", "Sc", "Sc", "Sc", "Sc", "Sc", "Sc", "Se", "Se", "Se", "Cd", "Te", "Cd", "Te", "Te", "Cd", "Cd", "Te", "Cd", "Se", "Cd", "Se", "Cd", "Se", "Cd", "Cd", "Te", "Cd", "Te", "Cd", "Te", "Se", "Cd", "Se", "Cd", "Se", "Cd", "Cd", "Te", "Cd", "Te", "Cd", "Te", "Se", "Cd", "Se", "Cd", "Se", "Cd", "Cd", "Te", "Cd", "Te", "Cd", "Te", "Se", "Cd", "Se", "Cd", "Se", "Cd", "Cd", "Cd", "Cd", "Te", "Te", "Te", "Se", "Se", "Se", "Sc", "Sc", "Sc", "Sc", "Sc", "Sc", "Sc", "Sc", "Ru", "Ru", "Ru", "Ru", "Ru", "Ru", "Ru", "Ru", "Sc", "Sc", "Sc", "Sc", "Sc", "Sc", "Sc", "Sc", "Ru", "Ru", "Ru", "Ru", "Ru", "Ru", "Ru", "Ru", "Sc", "Sc", "Sc", "Sc", "Sc", "Sc", "Sc", "Sc", "Ru", "Ru", "Ru", "Ru", "Ru", "Ru", "Ru", "Ru"], "cartesian_positions_angstrom": [[-4.233, 3.591, -16.18], [-4.232, 0.442, -16.168], [-0.851, 3.6, -16.145], [-0.853, 0.434, -16.143], [-7.625, 3.598, -16.147], [-7.625, 0.438, -16.14], [-10.979, 0.433, -16.113], [-10.978, 3.602, -16.106], [-2.506, 5.178, -14.56], [-5.976, 5.185, -14.528], [-2.511, 2.018, -14.514], [-12.624, 2.016, -14.486], [-12.628, 5.183, -14.485], [-5.988, 2.019, -14.506], [-9.339, 5.187, -14.465], [-9.325, 2.017, -14.46], [-4.25, 3.624, -13.213], [-4.249, 0.429, -13.177], [-0.768, 3.592, -13.109], [-7.692, 3.596, -13.096], [-0.782, 0.447, -13.098], [-7.669, 0.443, -13.07], [-11.001, 0.457, -12.981], [-11.0, 3.558, -12.965], [-2.52, 5.17, -11.845], [-9.31, 5.159, -11.581], [-12.704, 5.158, -11.539], [-2.737, 2.096, -11.295], [-5.874, 5.161, -11.194], [-5.719, 2.101, -11.256], [-11.256, 1.864, -9.445], [-6.922, 1.605, -8.78], [-9.232, 6.315, -8.982], [-13.203, 6.244, -8.963], [-2.18, 1.293, -8.716], [-4.67, -0.072, -8.662], [-9.116, 4.788, -6.767], [-11.229, 3.102, -6.904], [-4.488, 4.607, -6.61], [-6.862, 3.399, -6.666], [0.107, 4.717, -6.755], [-2.141, 3.301, -6.756], [-9.002, 6.213, -4.5], [-11.252, 1.58, -4.5], [-4.501, 6.213, -4.5], [-6.751, 1.58, -4.5], [0.0, 6.213, -4.5], [-2.25, 1.58, -4.5], [-9.002, 4.744, -2.25], [-11.252, 3.273, -2.25], [-4.501, 4.744, -2.25], [-6.751, 3.273, -2.25], [0.0, 4.744, -2.25], [-2.25, 3.273, -2.25], [-9.002, 6.213, 0.0], [-11.252, 1.58, 0.0], [-4.501, 6.213, 0.0], [-6.751, 1.58, 0.0], [0.0, 6.213, 0.0], [-2.25, 1.58, 0.0], [-9.002, 4.744, 2.25], [-11.252, 3.273, 2.25], [-4.501, 4.744, 2.25], [-6.751, 3.273, 2.25], [0.0, 4.744, 2.25], [-2.25, 3.273, 2.25], [-9.002, 6.213, 4.5], [-11.252, 1.58, 4.5], [-4.501, 6.213, 4.5], [-6.751, 1.58, 4.5], [0.0, 6.213, 4.5], [-2.25, 1.58, 4.5], [-9.005, 4.652, 6.608], [-11.286, 3.258, 6.793], [-4.446, 4.688, 6.701], [-6.725, 3.258, 6.792], [-0.06, 4.692, 6.708], [-2.252, 3.086, 6.934], [-9.004, 0.034, 8.578], [-4.6, 0.084, 8.688], [-13.409, 0.09, 8.694], [-6.838, 1.701, 9.142], [-11.17, 1.702, 9.145], [-2.255, 1.623, 9.494], [-5.373, 4.702, 10.7], [-12.644, 4.702, 10.719], [-9.012, 4.659, 10.728], [-10.767, 3.064, 12.017], [-7.257, 3.066, 12.013], [-7.269, 0.0, 12.05], [-10.753, 0.003, 12.058], [-0.678, 3.095, 12.167], [-3.849, 3.097, 12.166], [-3.862, -0.011, 12.213], [-0.663, -0.007, 12.215], [-9.018, 4.716, 13.456], [-9.016, 1.553, 13.458], [-5.615, 4.714, 13.502], [-12.424, 4.715, 13.508], [-5.598, 1.552, 13.529], [-12.435, 1.553, 13.532], [-2.264, 4.706, 13.587], [-2.266, 1.548, 13.645], [-10.694, 3.138, 15.123], [-7.342, 3.141, 15.116], [-7.343, -0.046, 15.129], [-10.695, -0.043, 15.138], [-3.98, 3.142, 15.215], [-0.557, 3.139, 15.22], [-3.979, -0.044, 15.232], [-0.558, -0.041, 15.238], [-12.375, 1.546, 16.745], [-9.02, 1.544, 16.709], [-5.669, 1.548, 16.737], [-2.272, 1.551, 16.771], [-12.369, 4.706, 16.689], [-9.023, 4.706, 16.658], [-5.672, 4.707, 16.694], [-2.266, 4.709, 16.772], [-10.703, -0.037, 18.283], [-7.337, -0.04, 18.266], [-3.972, -0.038, 18.297], [-0.574, -0.033, 18.312], [-10.702, 3.126, 18.28], [-7.338, 3.13, 18.267], [-3.972, 3.132, 18.298], [-0.574, 3.127, 18.309], [-12.38, 1.547, 19.889], [-9.027, 1.547, 19.882], [-5.665, 1.548, 19.87], [-2.269, 1.548, 19.886], [-12.391, 4.709, 19.844], [-9.02, 4.709, 19.837], [-5.661, 4.708, 19.847], [-2.269, 4.708, 19.859]]}}], "notes_on_the_results": {"notes": ["in cells 1, 2 and 3 the two interfaces together are rich in the semiconductor's anions, as the search could choose among a face's endings and add atoms; a real contact with fewer to draw on could have another barrier", "at electron barriers under 0.14 eV the Fermi level is inside r²SCAN's own conduction band, whose electrons may hold the barrier up", "in 2 of its 3 cells the two crystals have mixed, so the interface isn't abrupt: the barrier there is that of the mixed layer found, and not of the contact's own crystal and face, and the interface energy includes the heat of that reaction, as far as this thin cell and short search let it go", "the search could add or remove atoms at the chemical potentials given, as if from a reservoir, and the interface energy includes what that gained; had the two crystals been their only source, with pure elements left over or the alloy's proportions shifted, the same cells would give 0.06 J/m², or less if those elements reacted in turn"]}, "run_times": ["structure search with the learned potential PET-MAD, 4 runs (92 to 135 atoms): 568 to 1,109 s each on 16 vCPUs (AMD EPYC).", "r²SCAN relaxation in our DFT code, 3 runs (92 to 135 atoms): 134 to 533 s each on 16 vCPUs (Intel Xeon).", "r²SCAN single point in our DFT code (92 atoms): 321 s on 16 vCPUs (AMD EPYC).", "r²SCAN single point in our DFT code, 2 runs (107 to 135 atoms): 224 to 258 s each on 16 vCPUs (AMD EPYC)."]}